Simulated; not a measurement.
{"formula": "Sc2MgBi", "space_group": "P4/mmm", "property": "optical response and colour of a metal", "method": {"name": "r²SCAN", "program": "dft", "known_error": "In our tests on 21 metals, its reflectance near 633 nm missed the measured one by 4 percentage points in the median, but by 19 to 28 in copper, TiN and AuAl₂, and in an earlier test by 38 in VN."}, "notes": ["The spectrum is that of independent particles, without local fields or spin–orbit coupling. The free electrons' damping isn't calculated, but taken as 0.1 eV. The transitions between bands are smeared by 0.1 eV, and their lifetimes, which would smooth peaks and dips, are left out.", "A reflectance is a flat surface's at normal incidence, and the colour is that of its mirror reflection in daylight. They and ε are means over polarisations. The film is free-standing and has that mean ε, and the sunlight is AM1.5G. The sphere is far smaller than the wavelength, and a value for a range is a mean over photon energy.", "These are the figures of the magnetic order that is given, and can change much with that order. The plasma energy and colour can be far off if the moments are false.", "The remaining notes are on the crystal's structure and ground state.", "r²SCAN can give a metal moments that are too large, or that the real one lacks, and can choose the wrong order."], "caution": "Some of these results are doubtful; see the notes after them.", "structure": {"cell": {"a": 3.88, "c": 6.32}, "sites": [["Sc", "2g", 0, 0, 0.2594], ["Mg", "1c", 0.5, 0.5, 0], ["Bi", "1d", 0.5, 0.5, 0.5]], "relaxed_in": "r²SCAN", "starting_structure": "a calculated one from the Alexandria database"}, "values": {"unscreened_plasma_energy_of_free_electrons_eV": null, "polarisation_of_plasmon_and_onset": "none, as they are those of the mean ε", "lowest_plasmon_eV": null, "interband_onset_eV": 0.37, "reflectance_percent": {"450 nm": 50, "550 nm": 52, "633 nm": 55, "650 nm": 56}, "permittivity_at_633_nm": {"ε1": 2.2, "ε2": 24}, "interband_ε2": {"0.5 eV": 2.3, "0.75 eV": 5.8, "1 eV": 18, "1.25 eV": 36, "1.5 eV": 36, "2 eV": 24, "3 eV": 14, "5 eV": 7.2}, "colour_CIELAB": {"L*": 78, "a*": 0, "b*": 2, "C*": 2}, "sunlight_absorbed_by_an_opaque_piece_percent": 46, "daylight_through_a_10_nm_film_percent": 21, "width_of_hyperbolic_range_eV": 0.0, "absorption_of_a_small_sphere_in_water_um2_per_um3": {"400 to 700 nm": 13, "700 to 1350 nm": 2.7}, "mean_interband_ε2_from_800_to_2500_nm": 20}, "ground_state": {"method": "r²SCAN", "program": "dft", "energy_above_hull_meV_per_atom": 89, "magnetic_order": "antiferromagnetic"}, "notes_on_the_results": {"notes": ["In this method it is a semimetal, whose few free carriers depend on how the Fermi level is smeared. Their plasma energy comes out about 0.9 eV (0.9 across c and 1.0 along c), which is too rough to count as a value, and the plasmon gets none either.", "Up to 8 eV, the mean ε₂ of the transitions between bands has a local peak of 35 at 1.4 eV. It first reaches 1 at 0.37 eV.", "At 633 nm, by axis, ε is 4.3 + 21i across c and −2.1 + 31i along c. Depending on the polarisation, it reflects 52% across c and 62% along c, a contrast of 10 points.", "The absorption of a small sphere of it in water has no strong, clear peak between 0.5 and 5 eV, but rises to 76 μm² per μm³ by 5 eV. The sphere's plasmon needs ε₁ near −3.5 and a small ε₂.", "From 1.80 eV to 3.68 eV, ε₁ is negative for one polarisation and positive for another. But to count as hyperbolic it has to be larger in size than ε₂ in both, and no such range is 0.05 eV wide. Within that stretch it comes nearest at 2.92 eV, where ε is 4.3 + 14i across c and −7.1 + 13i along c.", "The remaining notes are on the crystal's structure and ground state.", "The ground state's bands, in r²SCAN, touch or overlap only slightly, and that functional can close a real gap."]}, "run_times": {"this_property": ["r²SCAN single point with independent-particle optics (8 atoms, 1,152 k-points, 122 bands, k·p interpolation between the k-points, spin-polarised): 96 s on 16 vCPUs (AMD EPYC)."]}}